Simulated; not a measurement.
{"property": "migration barrier of a dopant or an impurity", "host": "Mo", "host_structure": "bcc", "guest": "Re", "defect": "Re on a site of Mo, paired with a vacancy of Mo", "definition": "The highest point of the lowest path that was found on which the guest can travel without end in at least one direction, counted from the defect's lowest form (a form is a relaxed local minimum). As for diffusion in equilibrium, the path needn't pass through that form, though a guest that starts there has to get out of it first. Only paths on which the vacancy stays within 4.5 Å of the guest's site count, so the path has any way that the vacancy needs round the guest as well as their exchange. It leaves out the energy to form the vacancy.", "method": "Plane-wave PAW DFT in our DFT code, on the host's r²SCAN lattice, with the supercell fixed and all atoms free. Forms were relaxed from many starts and joined by climbing-image elastic bands, in r²SCAN at 420 eV, in 128 sites with 2×2×2 k-points. In all it took 11 relaxations and 9 bands in r²SCAN. r²SCAN's barrier is from single points on the deciding structures, at 520 eV with 4×4×4 k-points. It has no spin polarisation. There is no zero-point, thermal, spin–orbit or added dispersion term.", "known_errors": "r²SCAN missed 10 measured activation energies of solutes in Cu and Al by 0.23 eV on average (at worst 0.56 too low). No other host was checked. The search can miss a lower form or path. A second one, with other random starts and twice the effort, moved 3 of 97 barriers by over 0.1 eV. VASP, on the same structures, came within 0.02 eV of 18 r²SCAN barriers of closed-shell defects in hosts with a gap, on average, and 0.11 at worst.", "migration_barrier_eV": {"r2SCAN": 1.75}, "r2SCAN_barrier_is_for_travel": "in all three dimensions", "highest_hop_in_which_the_guest_moves": {"top_over_the_lowest_form_eV": {"r2SCAN": 1.75}, "top_over_its_own_lower_end_in_r2SCAN_as_relaxed_eV": 1.67}, "diffusion_by_thermal_vacancies": {"about": "The activation energy is the formation energy, less the binding (positive if they attract), plus the migration barrier, all in r²SCAN.", "r2SCAN_vacancy_formation_eV": 3.07, "r2SCAN_binding_of_the_lowest_pair_eV": 0.2, "r2SCAN_activation_energy_eV": 4.62}, "directions": {"about": "These are r²SCAN's as relaxed, and those by extent count from form A. Directions and planes are in the conventional cell, and stand for their equivalents, which together may span more dimensions than one path does. All but the lowest had a lighter search, and so are upper bounds.", "r2SCAN_barriers_by_extent_of_travel_eV": {"in all three dimensions": 1.71}}, "path": {"about": "Structures and energies here are r²SCAN's as relaxed, before the final single points, and energies count from form A. A letter stands for all of a form's copies by symmetry, and a hop may be taken either way. Up to five of the lowest forms are listed, with those on the path. Other atoms than those named may lie well off their sites.", "forms": {"A": {"r2SCAN_energy_eV": 0.0, "is": "Re on a site of Mo, with a site of Mo empty 3.1 Å from its own. Nearest to the guest are 8 Mo at 2.68 to 2.75 Å and 5 Mo at 3.14 to 3.19 Å."}, "B": {"r2SCAN_energy_eV": 0.04, "is": "Re on a site of Mo, with a site of Mo empty 2.7 Å from its own. Nearest to the guest are 7 Mo at 2.69 to 2.72 Å and 6 Mo at 3.13 to 3.15 Å."}, "C": {"r2SCAN_energy_eV": 0.14, "is": "Re on a site of Mo, with a site of Mo empty 4.5 Å from its own. Nearest to the guest are 8 Mo at 2.72 to 2.73 Å and 6 Mo at 3.13 to 3.15 Å."}}, "hops": [{"hop": 1, "between": ["B", "A"], "largest_moves": "Mo by 2.7 Å", "r2SCAN_energies_along_it_eV": [0.04, 0.39, 1.17, 1.33, 1.32, 1.14, 0.44, 0.0]}, {"hop": 2, "between": ["B", "B"], "largest_moves": "Re by 2.8 Å", "r2SCAN_energies_along_it_eV": [0.04, 0.63, 1.29, 1.67, 1.71, 1.62, 0.7, 0.04], "is_the_highest": true}], "a_sequence_of_hops_that_repeats": [1, 2, 1], "at_the_highest_saddle": "Nearest to the guest are 6 Mo at 2.65 Å."}, "r2SCAN_as_relaxed_by_sites_in_the_supercell_eV": {"128": 1.71}, "structures": {"about": "The cells are the host's r²SCAN ones. The atoms are those within 4.5 Å of the guest, in Å from it, as r²SCAN relaxed them. The saddle needn't lie beside the lowest form.", "space_group": "Im-3m (229)", "conventional_cell_ang": [[3.151, 0.0, 0.0], [0.0, 3.151, 0.0], [0.0, 0.0, 3.151]], "supercell_ang": [[0.0, 12.605, 0.0], [12.605, 0.0, 0.0], [0.0, 0.0, -12.605]], "lowest_form": ["Re 0.00 0.00 0.00", "Mo 1.54 1.56 -1.55", "Mo 1.54 -1.56 -1.55", "Mo 1.54 1.56 1.56", "Mo 1.54 -1.56 1.56", "Mo -1.62 1.57 -1.57", "Mo -1.62 -1.57 -1.57", "Mo -1.62 1.57 1.57", "Mo -1.62 -1.57 1.57", "Mo -0.04 0.00 -3.14", "Mo -0.04 3.14 0.00", "Mo -0.04 0.00 3.14", "Mo -0.04 -3.14 0.00", "Mo -3.19 0.00 0.00", "Mo 3.11 0.00 -3.11", "Mo 3.11 3.11 0.00", "Mo 3.11 -3.11 0.00", "Mo 3.11 0.00 3.11", "Mo -0.03 3.14 -3.14", "Mo -0.03 3.14 3.14", "Mo -0.03 -3.14 -3.14", "Mo -0.03 -3.14 3.14", "Mo -3.19 0.00 -3.15", "Mo -3.19 3.15 0.00", "Mo -3.19 0.00 3.15", "Mo -3.19 -3.15 0.00"], "highest_saddle": ["Re 0.00 0.00 0.00", "Mo 0.80 -2.39 -0.80", "Mo -2.39 0.80 -0.80", "Mo -0.79 -0.79 -2.40", "Mo 2.40 -0.79 0.79", "Mo 0.80 0.80 2.39", "Mo -0.79 2.40 0.79", "Mo -2.32 -2.32 -0.75", "Mo 0.75 -2.32 2.32", "Mo -2.32 0.75 2.32", "Mo 2.32 -0.75 -2.32", "Mo -0.75 2.32 -2.32", "Mo 2.32 2.32 0.75", "Mo -0.79 -3.91 0.79", "Mo -3.91 -0.79 0.79", "Mo -0.79 -0.79 3.91", "Mo 0.79 0.79 -3.92", "Mo 0.79 3.92 -0.79", "Mo 3.92 0.79 -0.79", "Mo -2.37 -2.37 2.37", "Mo 2.37 2.37 -2.37"]}, "warnings_in_any_run_including_those_set_aside": {"cutoff_below_recommended": "The cutoff of 420 eV is below the recommended 500 eV."}, "run_times": ["a stretch of the search, which is many r²SCAN relaxations and elastic bands, in our DFT code, 2 runs (127 atoms): 1,955 to 6,652 s each on 32 vCPUs (AMD EPYC).", "r²SCAN single point, at the higher cutoff and on the finer mesh, in our DFT code, 4 runs (127 atoms): 278 to 333 s each on 16 vCPUs (AMD EPYC).", "r²SCAN single point, at the higher cutoff and on the finer mesh, in our DFT code, 4 runs (127 atoms): 480 to 736 s each on 32 vCPUs (AMD EPYC, Intel Xeon).", "r²SCAN relaxation and single point of a cell without the pair, in our DFT code, 3 runs (127 to 128 atoms): 394 to 460 s each on 16 vCPUs (AMD EPYC).", "r²SCAN relaxation and single point of a cell without the pair, in our DFT code, 3 runs (127 to 128 atoms): 464 to 641 s each on 32 vCPUs (AMD EPYC)."]}